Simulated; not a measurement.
{"title": "Infrared bands before and after a step. Inhibitor's displacement, on α-cristobalite SiO₂(101) with 4.9 single silanols per nm²: first SiMe₃(NMe₂) binds at O–H and loses NMe₂ as HNMe₂; and in this step WF₆ displaces the grafted silyl group, which leaves with F", "sort": "inhibitor's displacement", "process": "Steps of this sort occur in area-selective deposition. These molecules and this surface are one of many combinations that were calculated for comparison, and need not be a working process.", "equation": "O–SiMe₃* + WF₆ → O–WF₅* + SiMe₃F", "notation": "A star marks what is bound to the surface. The atoms before a grafted atom count the surface's hydrogens that its ligands have taken, and it may be bonded to more. Me is methyl and NMe₂ is dimethylamido.", "surface": "α-cristobalite SiO₂(101) with 4.9 single silanols per nm², carrying the product of O–H* + SiMe₃(NMe₂) → O–SiMe₃* + HNMe₂. Its Si atom is bonded to one O of the face's own", "molecules": ["SiMe₃(NMe₂), (dimethylamino)trimethylsilane (DMATMS)", "WF₆, tungsten hexafluoride"], "series": [{"series": "on several surfaces: first SiMe₃(NMe₂) binds at X–H and loses NMe₂ as HNMe₂; and in this step WF₆ displaces the grafted silyl group, which leaves with F", "what_changes": "the surface", "here": "α-cristobalite SiO₂(101) with 4.9 single silanols per nm²"}], "method": {"structures": "The slab was cut from the bulk crystal, with two sheets of tetrahedra. Its lowest layers are held at the bulk's places, and their cut bonds are capped with H. Its top was annealed with the learned potential PET-MAD-S 1.6, and r²SCAN+rVV10 then chose among several forms. The cell has r²SCAN+rVV10's own lattice constants. A learned potential (or in a few steps a rule) proposed the step's product, and r²SCAN+rVV10 in our DFT code relaxed it and the surface before the step. Lower forms may exist. The periodic cell is 12.86 by 12.86 Å at 99°, with about 10 Å of vacuum along z. For this record each method relaxed all but the 40 held atoms again, in that same cell, by our quasi-Newton optimiser on VASP's forces, to 0.015 eV/Å unless a doubt says otherwise.", "dft": "Plane-wave PAW DFT in VASP 6.6.1, with a cutoff of 520 eV, the Γ point alone, Gaussian smearing of 0.01 eV, a dipole correction, and no spin unless a note says so. A value is r²SCAN+rVV10's unless it names another method.", "vibrations": "Each method's force constants are from central differences of its forces, at ±0.03 Å, or ±0.015 Å for an H on C, N, O, F or another H. Only the atoms whose positions are listed move: the added and the reacting groups, some other groups whose bond to H the step stretches, shortens or turns, and some of the atoms that hold them. The others are held in place, and atoms that a translation of the slab relates share their constants.", "bands": "A band gathers nearby modes with one assignment, and gives their summed intensity and their mean wavenumber, weighted by the intensities of r²SCAN+rVV10's modes. Another method's modes, and those with every moving H replaced by D, are matched by overlap, and left out where that is poor. Modes under 300 cm⁻¹ aren't given, nor the slab's own, nor most that are dark because like groups move out of phase. A band's coupling is the kinetic energy that the held neighbours would have as free masses, as a share of its own. It's stated from 4%, where the band is less sure, and the band is left out from 8%, or from 30% for a ligand's own motion. Some that are given still lie among the slab's own phonons, and would mix with them.", "assignments": "Our code makes the assignments, by each bond's share of the potential energy and the bends' kinetic energies. Shares are rough for bends, and for bonds in a ring or a bridge, so a name with a share under half is unsure too. “On” lists a group's bonded neighbours, and a dash says nothing of a bond's order. Symmetric and antisymmetric compare a bridge's bonds to like atoms, and otherwise the like bonds of the atom that is named first. A skeletal bend changes the directions of the named atom's bonds to heavy atoms. Its share is scaled down above 1100 cm⁻¹, where such motion is mostly recoil. A group is called hydrogen-bonded if its H points towards a C, N, O or F within 2.2 Å, and weakly so within 2.6 Å. Those limits are 2.3 and 2.9 Å for a heavier chalcogen or halogen, and 1.8 and 2.05 Å for a hydride. A force constant is the Cartesian one between the bond's two atoms, along the bond, and not a valence one.", "intensities": "An intensity is the usual double-harmonic one, per mole of cells, for only the named directions of the field. The normal one is from the slope of the whole cell's dipole, so it includes the slab's screening, and is that for a field in the vacuum. That slope is found from the forces in fields of ±0.1 V/Å in PBEsol, and otherwise from the displacements. The in-plane one sums both directions, from PBEsol's Born charges by perturbation theory, with no dipole correction. These are rough on so few k-points, and what their sum misses zero by is taken off the slab's own heavy atoms.", "anharmonicity": "“With anharmonicity” is an estimate for stretches of H, which takes each bond as a Morse oscillator whose exponent is from DFT's forces at ±0.06 Å, with one exponent for all of a carbon's H. It's rough for hydrogen-bonded groups."}, "known_errors": ["Against 27 measured bands of groups on oxides and nitrides, mostly as powders or films, r²SCAN+rVV10's wavenumbers (with anharmonicity for stretches of H, and otherwise harmonic) are a median 1.5% off, or 27 cm⁻¹, with 11 too high. 25 are within 6%, and the worst is 9% off. Of 24 differences of 20 cm⁻¹ or more between like bands, 19 have the right sign, and their median error is 60%. 2 more measured bands couldn't be matched with a calculated one. 1 hadn't finished, and couldn't turn the verdict. That missed our marks, which were a median of 2.5%, nine in ten within 6%, four signs in five, and differences to 50%.", "Intensities weren't checked on surfaces. In 21 measured bands of 8 small gases, r²SCAN+rVV10's are a median 18% off, and lie between 0.7 and 1.6 times the measured ones, which are themselves unsure by 10 to 20%.", "The former's intensities of over 10 km/mol changed by a median of under 1% (at most 87%).", "The former's intensities of over 10 km/mol changed by a median 3% (at most 25%).", "Wavenumbers are unscaled, and are for this one structure at rest, with its periodic images moving in phase. Overtones, Fermi resonances, line widths, temperature, other conformers and sites, and coupling to groups that are held are all left out."], "before_the_step": {"moving_atoms": "Si₈C₃H₁₅O₇", "modes_given": "44 of 99", "bands": [{"assignment": "O–H stretch of OH on Si", "at": "O105", "modes": 1, "harmonic_per_cm": {"r²SCAN+rVV10": 3783, "rev-vdW-DF2": 3653, "PBEsol": 3652}, "with_anharmonicity_per_cm": 3595, "harmonic_with_D_per_cm": 2755, "bond_Å": {"r²SCAN+rVV10": 0.963, "rev-vdW-DF2": 0.974, "PBEsol": 0.975}, "force_constant_eV_per_Å2": 48.9}, {"assignment": "O–H stretch of weakly hydrogen-bonded OH on Si", "at": "O104 O106", "modes": 2, "harmonic_per_cm": {"r²SCAN+rVV10": 3751, "rev-vdW-DF2": 3608, "PBEsol": 3575}, "range_per_cm": [3743, 3760], "with_anharmonicity_per_cm": 3557, "harmonic_with_D_per_cm": 2732, "normal_intensity_km_per_mol": {"r²SCAN+rVV10": 1.6, "rev-vdW-DF2": 1.0, "PBEsol": 0.4}, "bond_Å": {"r²SCAN+rVV10": 0.965, "rev-vdW-DF2": 0.977, "PBEsol": 0.98}, "force_constant_eV_per_Å2": 48.6, "hydrogen_bond": "2.42 Å from H to O"}, {"assignment": "O–H stretch of weakly hydrogen-bonded OH on Si", "at": "O97 O99 O100", "modes": 3, "harmonic_per_cm": {"r²SCAN+rVV10": 3692, "rev-vdW-DF2": 3536, "PBEsol": 3490}, "range_per_cm": [3689, 3697], "with_anharmonicity_per_cm": 3495, "harmonic_with_D_per_cm": 2689, "bond_Å": {"r²SCAN+rVV10": 0.968, "rev-vdW-DF2": 0.981, "PBEsol": 0.984}, "force_constant_eV_per_Å2": 47.0, "hydrogen_bond": "2.31 Å from H to O"}, {"assignment": "antisymmetric C–H stretch of CH₃ on Si", "at": "C113 C117 C121", "modes": 6, "harmonic_per_cm": {"r²SCAN+rVV10": 3094, "rev-vdW-DF2": 3010, "PBEsol": 3036}, "range_per_cm": [3089, 3098], "by_field_per_cm": {"normal": 3097, "in_plane": 3091}, "with_anharmonicity_per_cm": 2968, "harmonic_with_D_per_cm": 2288, "normal_intensity_km_per_mol": {"r²SCAN+rVV10": 17, "rev-vdW-DF2": 14, "PBEsol": 7.8}, "in_plane_intensity_km_per_mol": {"PBEsol": 15}, "bond_Å": {"r²SCAN+rVV10": 1.095, "rev-vdW-DF2": 1.103, "PBEsol": 1.104}, "force_constant_eV_per_Å2": 30.0}, {"assignment": "symmetric C–H stretch of CH₃ on Si", "at": "C113 C117 C121", "modes": 3, "harmonic_per_cm": {"r²SCAN+rVV10": 3008, "rev-vdW-DF2": 2931, "PBEsol": 2945}, "with_anharmonicity_per_cm": 2882, "harmonic_with_D_per_cm": 2162, "normal_intensity_km_per_mol": {"r²SCAN+rVV10": 2.1, "rev-vdW-DF2": 2.5, "PBEsol": 1.6}, "in_plane_intensity_km_per_mol": {"PBEsol": 7.0}, "bond_Å": {"r²SCAN+rVV10": 1.095, "rev-vdW-DF2": 1.103, "PBEsol": 1.104}, "force_constant_eV_per_Å2": 30.0}, {"assignment": "antisymmetric deformation of CH₃ on Si", "at": "C113 C117 C121", "modes": 6, "harmonic_per_cm": {"r²SCAN+rVV10": 1456, "rev-vdW-DF2": 1414, "PBEsol": 1389}, "range_per_cm": [1434, 1465], "by_field_per_cm": {"normal": 1460, "in_plane": 1449}, "harmonic_with_D_per_cm": 1049, "normal_intensity_km_per_mol": {"r²SCAN+rVV10": 9.9, "rev-vdW-DF2": 9.5, "PBEsol": 12}, "in_plane_intensity_km_per_mol": {"PBEsol": 6.3}}, {"assignment": "umbrella of CH₃ on Si", "at": "C113 C117 C121", "modes": 3, "harmonic_per_cm": {"r²SCAN+rVV10": 1272, "rev-vdW-DF2": 1243, "PBEsol": 1216}, "range_per_cm": [1268, 1279], "harmonic_with_D_per_cm": 1013, "normal_intensity_km_per_mol": {"r²SCAN+rVV10": 19, "rev-vdW-DF2": 17, "PBEsol": 21}, "in_plane_intensity_km_per_mol": {"PBEsol": 100}}, {"assignment": "antisymmetric Si–O stretch of O on two Si", "at": "O98", "modes": 1, "harmonic_per_cm": {"r²SCAN+rVV10": 1086, "rev-vdW-DF2": 1043, "PBEsol": 1056}, "harmonic_with_D_per_cm": 1086, "bond_Å": {"r²SCAN+rVV10": 1.626, "rev-vdW-DF2": 1.64, "PBEsol": 1.637}, "force_constant_eV_per_Å2": 25.6}, {"assignment": "bend of OH on Si", "at": "O97 O99 O100 O106", "share_percent": 55, "mixed_with": "Si–O stretch of OH on Si (26%); motion of the slab's own bonds (18%)", "modes": 4, "harmonic_per_cm": {"r²SCAN+rVV10": 981, "rev-vdW-DF2": 974, "PBEsol": 989}, "range_per_cm": [963, 984], "normal_intensity_km_per_mol": {"r²SCAN+rVV10": 22, "rev-vdW-DF2": 31, "PBEsol": 47}}, {"assignment": "Si–O stretch of OH on Si", "at": "O97 O99 O100 O104 O105 O106", "share_percent": 58, "mixed_with": "bend of OH on Si (21%); motion of the slab's own bonds (19%)", "modes": 7, "harmonic_per_cm": {"r²SCAN+rVV10": 919, "rev-vdW-DF2": 896, "PBEsol": 904}, "range_per_cm": [892, 975], "by_field_per_cm": {"normal": 928, "in_plane": 911}, "harmonic_with_D_per_cm": 904, "bond_Å": {"r²SCAN+rVV10": 1.631, "rev-vdW-DF2": 1.645, "PBEsol": 1.641}, "force_constant_eV_per_Å2": 26.2}, {"assignment": "bend of OH on Si", "at": "O104", "share_percent": 39, "mixed_with": "Si–O stretch of OH on Si (36%); motion of the slab's own bonds (16%)", "modes": 1, "harmonic_per_cm": {"r²SCAN+rVV10": 885, "rev-vdW-DF2": 866, "PBEsol": 873}, "normal_intensity_km_per_mol": {"r²SCAN+rVV10": 0.8, "rev-vdW-DF2": 0.2, "PBEsol": 4.7}}, {"assignment": "rock of CH₃ on Si", "at": "C113 C117 C121", "share_percent": 68, "modes": 3, "harmonic_per_cm": {"r²SCAN+rVV10": 857, "rev-vdW-DF2": 839, "PBEsol": 831}, "range_per_cm": [852, 874], "by_field_per_cm": {"normal": 874, "in_plane": 856}, "normal_intensity_km_per_mol": {"r²SCAN+rVV10": 17, "rev-vdW-DF2": 17, "PBEsol": 32}}, {"assignment": "rock of CH₃ on Si", "at": "C113 C117 C121", "share_percent": 58, "mixed_with": "antisymmetric Si–C stretch of CH₃ on Si (27%)", "modes": 2, "harmonic_per_cm": {"r²SCAN+rVV10": 763, "rev-vdW-DF2": 748, "PBEsol": 740}, "range_per_cm": [758, 768], "harmonic_with_D_per_cm": 621, "normal_intensity_km_per_mol": {"r²SCAN+rVV10": 0.3, "rev-vdW-DF2": 0.4, "PBEsol": 0.3}}, {"assignment": "rock of CH₃ on Si", "at": "C113 C117", "share_percent": 46, "mixed_with": "antisymmetric Si–C stretch of CH₃ on Si (45%)", "modes": 1, "harmonic_per_cm": {"r²SCAN+rVV10": 694, "rev-vdW-DF2": 678, "PBEsol": 670}, "harmonic_with_D_per_cm": 558, "normal_intensity_km_per_mol": {"r²SCAN+rVV10": 0.2, "rev-vdW-DF2": 0.8, "PBEsol": 0.0}}, {"assignment": "symmetric Si–C stretch of CH₃ on Si", "at": "C113 C117 C121", "share_percent": 72, "mixed_with": "symmetric Si–O stretch of O on two Si (16%)", "coupling_percent": 10, "modes": 1, "harmonic_per_cm": {"r²SCAN+rVV10": 600, "rev-vdW-DF2": 579, "PBEsol": 586}, "harmonic_with_D_per_cm": 545, "in_plane_intensity_km_per_mol": {"PBEsol": 9.0}, "bond_Å": {"r²SCAN+rVV10": 1.86, "rev-vdW-DF2": 1.871, "PBEsol": 1.864}, "force_constant_eV_per_Å2": 15.3}], "strongest_left_out_for_their_coupling": ["torsion of OH on Si", "Si–C stretch of CH₃ on Si", "antisymmetric Si–C stretch of CH₃ on Si", "skeletal bend at Si on three C and O"], "agreement": "rev-vdW-DF2's wavenumbers lie a mean 2.7% below r²SCAN+rVV10's, and it agrees on the order of 22 of 22 pairs of bands 20 to 200 cm⁻¹ apart. PBEsol's wavenumbers lie a mean 2.9% below r²SCAN+rVV10's, and it agrees on the order of 22 of 22 pairs of bands 20 to 200 cm⁻¹ apart."}, "after_the_step": {"moving_atoms": "WSi₇H₆O₇F₅", "modes_given": "24 of 78", "bands": [{"assignment": "O–H stretch of OH on Si", "at": "O104 O106", "modes": 2, "harmonic_per_cm": {"r²SCAN+rVV10": 3813, "rev-vdW-DF2": 3682, "PBEsol": 3706}, "range_per_cm": [3806, 3837], "by_field_per_cm": {"normal": 3833, "in_plane": 3807}, "with_anharmonicity_per_cm": 3627, "harmonic_with_D_per_cm": 2777, "bond_Å": {"r²SCAN+rVV10": 0.961, "rev-vdW-DF2": 0.972, "PBEsol": 0.972}, "force_constant_eV_per_Å2": 50.0}, {"assignment": "O–H stretch of hydrogen-bonded OH on Si", "at": "O105", "modes": 1, "harmonic_per_cm": {"r²SCAN+rVV10": 3784, "rev-vdW-DF2": 3653, "PBEsol": 3576}, "with_anharmonicity_per_cm": 3591, "harmonic_with_D_per_cm": 2756, "bond_Å": {"r²SCAN+rVV10": 0.963, "rev-vdW-DF2": 0.973, "PBEsol": 0.978}, "force_constant_eV_per_Å2": 48.9, "hydrogen_bond": "1.98 Å from H to F"}, {"assignment": "O–H stretch of weakly hydrogen-bonded OH on Si", "at": "O97 O99 O100", "modes": 3, "harmonic_per_cm": {"r²SCAN+rVV10": 3753, "rev-vdW-DF2": 3619, "PBEsol": 3567}, "range_per_cm": [3748, 3757], "with_anharmonicity_per_cm": 3561, "harmonic_with_D_per_cm": 2734, "bond_Å": {"r²SCAN+rVV10": 0.965, "rev-vdW-DF2": 0.976, "PBEsol": 0.98}, "force_constant_eV_per_Å2": 48.4, "hydrogen_bond": "2.45 Å from H to F or O"}, {"assignment": "Si–O stretch of O on Si and W", "at": "O98", "share_percent": 48, "mixed_with": "W–O stretch of O on Si and W (44%)", "modes": 1, "harmonic_per_cm": {"r²SCAN+rVV10": 1035, "rev-vdW-DF2": 996, "PBEsol": 1008}, "harmonic_with_D_per_cm": 1033, "bond_Å": {"r²SCAN+rVV10": 1.66, "rev-vdW-DF2": 1.673, "PBEsol": 1.669}, "force_constant_eV_per_Å2": 16.5}, {"assignment": "Si–O stretch of OH on Si", "at": "O97 O99 O100 O104 O105 O106", "share_percent": 68, "mixed_with": "motion of the slab's own bonds (20%); bend of OH on Si (10%)", "modes": 6, "harmonic_per_cm": {"r²SCAN+rVV10": 970, "rev-vdW-DF2": 943, "PBEsol": 957}, "range_per_cm": [946, 990], "harmonic_with_D_per_cm": 943, "bond_Å": {"r²SCAN+rVV10": 1.62, "rev-vdW-DF2": 1.634, "PBEsol": 1.63}, "force_constant_eV_per_Å2": 28.1}, {"assignment": "bend of OH on Si", "at": "O97 O99 O100 O104 O105 O106", "share_percent": 60, "mixed_with": "Si–O stretch of OH on Si (23%); motion of the slab's own bonds (15%)", "modes": 6, "harmonic_per_cm": {"r²SCAN+rVV10": 881, "rev-vdW-DF2": 863, "PBEsol": 874}, "range_per_cm": [853, 901], "by_field_per_cm": {"normal": 900, "in_plane": 874}, "harmonic_with_D_per_cm": 702}, {"assignment": "symmetric W–F stretch of F on W", "at": "F126 F129 F131", "coupling_percent": 12, "modes": 1, "harmonic_per_cm": {"r²SCAN+rVV10": 729, "rev-vdW-DF2": 701, "PBEsol": 716}, "harmonic_with_D_per_cm": 726, "bond_Å": {"r²SCAN+rVV10": 1.847, "rev-vdW-DF2": 1.861, "PBEsol": 1.85}, "force_constant_eV_per_Å2": 26.5}, {"assignment": "antisymmetric W–F stretch of F on W", "at": "F126 F128 F129 F131", "share_percent": 57, "mixed_with": "motion of the slab's own bonds (36%)", "coupling_percent": 29, "modes": 2, "harmonic_per_cm": {"r²SCAN+rVV10": 681, "rev-vdW-DF2": 658, "PBEsol": 672}, "range_per_cm": [670, 693], "by_field_per_cm": {"normal": 675, "in_plane": 681}, "harmonic_with_D_per_cm": 680, "bond_Å": {"r²SCAN+rVV10": 1.849, "rev-vdW-DF2": 1.862, "PBEsol": 1.851}, "force_constant_eV_per_Å2": 26.2}, {"assignment": "antisymmetric W–F stretch of F on W", "at": "F130", "modes": 1, "harmonic_per_cm": {"r²SCAN+rVV10": 626, "rev-vdW-DF2": 603, "PBEsol": 605}, "harmonic_with_D_per_cm": 626, "bond_Å": {"r²SCAN+rVV10": 1.875, "rev-vdW-DF2": 1.889, "PBEsol": 1.884}, "force_constant_eV_per_Å2": 22.3}, {"assignment": "skeletal bend at W on five F and O", "at": "W125", "share_percent": 74, "mixed_with": "torsion of OH on Si (25%)", "coupling_percent": 6, "modes": 1, "harmonic_per_cm": {"r²SCAN+rVV10": 307, "rev-vdW-DF2": 296, "PBEsol": 301}, "normal_intensity_km_per_mol": {"r²SCAN+rVV10": 0.1, "rev-vdW-DF2": 0.3, "PBEsol": 0.1}}], "strongest_left_out_for_their_coupling": ["torsion of OH on Si", "skeletal bend at W on five F and O", "Si–O stretch of O on Si and W"], "agreement": "rev-vdW-DF2's wavenumbers lie a mean 3.4% below r²SCAN+rVV10's, and it agrees on the order of 11 of 11 pairs of bands 20 to 200 cm⁻¹ apart. PBEsol's wavenumbers lie a mean 2.6% below r²SCAN+rVV10's, and it agrees on the order of 11 of 11 pairs of bands 20 to 200 cm⁻¹ apart.", "positions_Å": "Si73 4.98 7.44 11.11; Si74 1.22 10.53 11.05; Si75 8.73 4.26 11.13; Si76 -2.43 13.76 11.12; Si81 5.13 12.25 11.52; Si82 1.36 15.48 11.55; Si83 8.81 9.08 11.56; O97 5.19 8.03 12.61; O98 1.26 11.09 12.61; O99 8.84 4.88 12.62; O100 -2.26 14.41 12.60; H101 4.94 8.94 12.81; H102 9.72 5.06 12.97; H103 -1.46 14.19 13.08; O104 4.94 11.42 12.90; O105 1.02 14.87 13.01; O106 8.67 8.46 13.04; H108 4.88 11.89 13.74; H109 1.71 14.43 13.52; H110 7.89 7.94 13.23; W125 1.18 11.30 14.42; F126 1.10 11.51 16.26; F128 -0.23 12.49 14.28; F129 0.03 9.88 14.60; F130 2.36 12.76 14.37; F131 2.65 10.20 14.68"}, "difference_spectrum": {"about": "r²SCAN+rVV10's harmonic spectrum of the moving groups alone, after the step less before, for a field along the normal, with Gaussian lines 20 cm⁻¹ wide at half height. These are its largest peaks above 1150 cm⁻¹ that come from the bands given, each as the km/mol of one line of the same height. A band that only shifts makes a loss beside a gain, though one of the two can be too low or too weak to be listed. Gases aren't included. Nor are any groups that were held, whose intensities can change by as much or more, as an adsorbate screens or turns them.", "peaks": [{"per_cm": 3837, "mostly": "O–H stretch of OH on Si"}, {"per_cm": 3787, "mostly": "O–H stretch of hydrogen-bonded OH on Si"}, {"per_cm": 3755, "mostly": "O–H stretch of weakly hydrogen-bonded OH on Si"}, {"per_cm": 3692, "mostly": "O–H stretch of weakly hydrogen-bonded OH on Si"}, {"per_cm": 3097, "loss": 16, "mostly": "antisymmetric C–H stretch of CH₃ on Si"}, {"per_cm": 3010, "loss": 2.1, "mostly": "symmetric C–H stretch of CH₃ on Si"}, {"per_cm": 1464, "loss": 7.5, "mostly": "antisymmetric deformation of CH₃ on Si"}, {"per_cm": 1275, "loss": 16, "mostly": "umbrella of CH₃ on Si"}], "held_groups": "By PBEsol's forces in fields of ±0.1 V/Å, and with each bond as a local mode, the held bonds' stretches' summed normal intensity goes from 2 to 2 km/mol for 1 O–H."}, "run_times": ["r²SCAN+rVV10 relaxation in VASP, after a rough warm-up in PBEsol, 2 runs (117 to 124 atoms): 880 to 1,143 s each on 32 vCPUs (AMD EPYC).", "r²SCAN+rVV10 force constants and dipole derivatives by finite differences in VASP, after a rough warm-up in PBEsol, 30 runs (117 to 124 atoms): 1,273 to 6,841 s each on 32 vCPUs (AMD EPYC, Intel Xeon).", "rev-vdW-DF2 relaxation in VASP, after a rough warm-up in PBEsol, 2 runs (117 to 124 atoms): 1,620 to 2,192 s each on 16 vCPUs (AMD EPYC).", "rev-vdW-DF2 force constants and dipole derivatives by finite differences in VASP, after a rough warm-up in PBEsol, 26 runs (117 to 124 atoms): 882 to 9,083 s each on 16 vCPUs (AMD EPYC, Intel Xeon).", "PBEsol relaxation in VASP, after a rough warm-up in PBEsol, 2 runs (117 to 124 atoms): 1,532 to 1,544 s each on 16 vCPUs (AMD EPYC).", "PBEsol force constants and dipole derivatives by finite differences in VASP, after a rough warm-up in PBEsol, 26 runs (117 to 124 atoms): 412 to 4,100 s each on 16 vCPUs (AMD EPYC, Intel Xeon).", "PBEsol Born charges by perturbation theory in VASP, after a rough warm-up in PBEsol, 2 runs (117 to 124 atoms): 4,672 to 11,223 s each on 16 vCPUs (Intel Xeon).", "PBEsol forces in two fields along the normal in VASP, after a rough warm-up in PBEsol, 2 runs (117 to 124 atoms): 406 to 575 s each on 16 vCPUs (AMD EPYC)."]}